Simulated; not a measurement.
{"formula": "LaHfGe", "space_group": "I4/mmm", "property": "Bader charges", "method": {"name": "r²SCAN, with Bader's analysis of the density", "program": "our DFT code", "known_error": "In our tests on over 100 crystals, our DFT code's and VASP's mean charges of an element differed by 0.01 e in the median, and by about 0.3 e at most, in perchlorates, where our DFT code's match a calculation with all the electrons."}, "notes": ["A Bader charge is not an oxidation state: in a salt it's usually smaller, and in an alloy it also counts how the atoms share the space.", "Our own script averages the atoms' charges, and gives any maximum of the density on a bond between two like atoms of a non-metal or metalloid to those atoms.", "Electrons between the atoms, as in an electride, count as an atom's unless the density has a maximum there.", "The values leave out spin–orbit coupling.", "The remaining notes are on the crystal's structure and ground state.", "r²SCAN can give a metal moments that are too large, or that the real one lacks, and can choose the wrong order."], "structure": {"cell": {"a": 4.277, "c": 16.809}, "sites": [["La", "4e", 0, 0, 0.1763], ["Hf", "4c", 0, 0.5, 0], ["Ge", "4e", 0, 0, 0.3845]], "relaxed_in": "r²SCAN", "starting_structure": "a calculated one from the Alexandria database"}, "values": {"mean_charges_e": {"La": 1.19, "Hf": 0.74, "Ge": -1.92}, "mean_basin_volumes_Å3": {"La": 26.8, "Hf": 19.7, "Ge": 30.3}}, "ground_state": {"method": "r²SCAN", "program": "our DFT code", "energy_above_hull_meV_per_atom": 64, "magnetic_order": "ferromagnetic"}, "run_times": {"this_property": ["Our DFT code, r²SCAN single point with Bader charges (6 atoms, 576 k-points, spin-polarised): 2.8 min on 4 vCPUs (Intel Xeon)."]}}